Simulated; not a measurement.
{"formula": "KPrSeS", "space_group": "R3m", "property": "refractive index and optical absorption", "method": {"name": "r²SCAN+rVV10 by independent particles, moved to HSE06's gap, without excitons, local fields, phonons or spin–orbit coupling", "program": "our DFT code", "known_error": "We have no test with 4f electrons held in the core, and in our tests on 54 other crystals with direct gaps over 1.2 eV, it missed the refractive index measured below the gap by 3% on average."}, "notes": ["The 4f electrons of Pr are held in the core, so every transition from or to them is missing, and the real crystal can absorb light below these onsets.", "The onsets share the error of HSE06's gap. In our tests on six semiconductors with 4f electrons in the core, HSE06's gap was narrower than the measured one, mostly an edge of absorption, by 0.35 eV on average and by up to 0.6.", "Coordinates of k are in the reciprocal axes of the conventional cell.", "The remaining notes are on the crystal's structure and ground state.", "Pr is calculated as trivalent, with its 4f electrons held in the core, so their moment and levels are left out. Its PAW file is pslibrary's, regenerated with an added f projector that was set by agreement with VASP.", "The gap in r²SCAN+rVV10 is usually too narrow, but the 4f levels that are left out, above all Pr's and Tb's, can really lie inside a wide gap, and make the real one narrower still."], "values": {"refractive_index_at_long_wavelengths": 2.23, "electronic_permittivity": 4.99, "refractive_index_at_589_nm": 2.37, "refractive_index_at_589_nm_by_polarisation": {"across c": 2.43, "along c": 2.26}, "birefringence_at_long_wavelengths": 0.13, "birefringence_at_589_nm": 0.175, "abbe_number": 11, "onset_of_direct_absorption_at_1_per_μm_eV": 3.35, "onset_above_band_gap_eV": 0.56, "onset_of_direct_absorption_at_10_per_μm_eV": 3.48, "direct_absorption_at_589_nm_per_μm": 0, "efficiency_of_an_ideal_solar_cell_0.5_μm_thick_by_direct_absorption_percent": 1.6}, "structure": {"cell": {"a": 4.275, "c": 22.313}, "sites": [["K", "3a", 0, 0, 0], ["Pr", "3a", 0, 0, 0.4947], ["Se", "3a", 0, 0, 0.2367], ["S", "3a", 0, 0, 0.7605]], "relaxed_in": "r²SCAN+rVV10", "starting_structure": "a calculated one from the Alexandria database"}, "ground_state": {"method": "r²SCAN+rVV10", "program": "our DFT code", "energy_above_hull_meV_per_atom": 4, "magnetic_order_without_4f_moments": "none"}, "notes_on_the_results": {"notes": ["Every transition is moved up by 0.57 eV, which makes the least direct gap 3.35 eV, as in HSE06. The band gap in HSE06 is 2.79 eV, and without phonons nothing is absorbed between the two.", "The transition across r²SCAN+rVV10's least direct gap, at the zone-boundary point k = (0, 0.5, 1), is allowed: its Kane energy 2|p|²/m is 1.82 eV, as a mean over polarisations (2.7 across c and 0.00 along c). Another strong transition lies only 0.12 eV higher, and isn't counted.", "Some polarisation reaches 1 per μm at 3.35 eV, and at 3.44 eV all of them do, a spread of 0.09 eV. By axis, it is first reached at 3.35 eV across c and 3.44 eV along c.", "Up to 10 eV, the mean ε₂, smoothed by 0.1 eV, has peaks of 7.4 at 4.1 eV and 8.8 at 6.9 eV.", "Sunlight (AM1.5G) offers 3.1 mA/cm² above the band gap of 2.79 eV, of which a film 500 nm thick on a mirror, with no reflection at its front, absorbs 0.7 by direct transitions. With only the radiative loss of a perfect absorber with that gap, a film's efficiency would be 1.6%. With so indirect a gap a real film also absorbs with a phonon's help, as silicon does, and could be far more efficient."]}, "run_times": {"this_property": ["Our DFT code, HSE06 single point with band energies (4 atoms, 81 k-points, bands at 3 k-points): 37 s on 16 vCPUs (Intel Xeon).", "Our DFT code, r²SCAN+rVV10 single point with independent-particle optics (4 atoms, 196 k-points, 48 bands, k·p interpolation between the k-points): 29 s on 4 vCPUs (Intel Xeon).", "Our DFT code, r²SCAN+rVV10 single point with independent-particle optics (4 atoms, 196 k-points, 1 k-point for the optics, 15 empty bands): 22 s on 4 vCPUs (Intel Xeon).", "Together these used 13 vCPU-minutes."]}}